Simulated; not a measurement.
{"formula": "K2PI5", "space_group": "I4mm", "property": "spin–orbit splittings at the band edges", "method": {"name": "r²SCAN with spin–orbit coupling", "program": "dft", "known_error": "In our tests on 11 semiconductors with no atom heavier than tellurium, r²SCAN's split-off energies were typically 5% under the measured ones (in Carrier and Wei, arXiv:cond-mat/0403409), while its gaps are usually too narrow, and its spin splittings have had only one test against measurement (Sakano et al., arXiv:1205.3005)."}, "notes": ["The bands, and so the gap, were made self-consistent with spin–orbit coupling, with no atom moved.", "Coordinates of k are in the reciprocal axes of the conventional cell.", "The remaining notes are on the crystal's structure and ground state.", "The gap of a halide in r²SCAN+rVV10 is typically 25 to 35% too narrow, by our tests.", "With spin–orbit coupling a gap in r²SCAN+rVV10 is usually too narrow, so it needn't be nearer the real one than the gap without."], "structure": {"cell": {"a": 8.34, "c": 9.588}, "sites": [["K", "4b", 0, 0.5, 0], ["P", "2a", 0, 0, 0.2308], ["I", "2a", 0, 0, -0.0248], ["I", "8c", 0.2372, 0.2372, 0.2513]], "relaxed_in": "r²SCAN+rVV10", "starting_structure": "a guess, made by putting other elements into a known structure and scaling its cell"}, "values": {"r²SCAN_gap_without_the_coupling_eV": 1.94, "r²SCAN_gap_with_the_coupling_eV": 1.75, "valence_top_at": "near k = (0.62, 0.38, 0)", "conduction_bottom_at": "near k = (0.5, 0, 0.46)", "valence_spin_splitting_meV": 200, "valence_spin_splitting_coefficient_α_eV_Å": 1.1, "conduction_spin_splitting_meV": 8, "conduction_spin_splitting_coefficient_α_eV_Å": 0.15}, "ground_state": {"method": "r²SCAN+rVV10", "program": "dft", "energy_above_hull_meV_per_atom": 69, "magnetic_order": "none"}, "notes_on_the_results": {"notes": ["Without the coupling, neither edge is a threefold level that lies clear of the other bands, so no split-off energy is given.", "Spins at the valence edge: the band's two branches lie 200 meV apart. The edge lies 0.133 Å⁻¹ from the zone-boundary point k = (0.5, 0.5, 0), where time reversal makes them meet, and 95 meV higher than the band there. Near that point they part by 2αk, with a linear coefficient α of 1.14 eV Å along [1 −1 0], 0.16 along [1 1 0], and next to nothing at right angles to both. The spins keep mostly to one axis, along [1 1 0]. Their component along it makes up 99% of their squared length, with each direction of k weighted by its splitting squared. The points that are equivalent to it, or nearly, have other axes, and over them all the share is 50%. Rashba's pattern makes up 41% of the spins' squared length, with the same weights.", "Spins at the conduction edge: the band's two branches lie 7.7 meV apart. The edge lies 0.027 Å⁻¹ from the zone-boundary point k = (0.5, 0, 0.5), where time reversal makes them meet, and 1.1 meV lower than the band there. Near that point they part by 2αk, with a linear coefficient α of 0.15 eV Å roughly along [1 0 −3], 0.09 along [0 1 0], and next to nothing at right angles to both. The spins turn the opposite way to k as k goes round the point, in Dresselhaus's pattern. Their component along any one axis makes up at most 72% of their squared length, with each direction of k weighted by its splitting squared. The points that are equivalent to it, or nearly, have other axes, and over them all the share is 36%. Rashba's pattern makes up 10% of the spins' squared length, with the same weights."]}, "run_times": {"this_property": ["r²SCAN single point, 2 runs (8 atoms): 7 s (3×3×3 k-mesh) and 19 s (5×5×5 k-mesh) on 4 vCPUs (Intel Xeon).", "r²SCAN single point with band energies, 3 runs (8 atoms, 3×3×3 k-mesh): from 14 s (bands at 39 k-points) to 22 s (bands at 31 k-points) on 4 vCPUs (Intel Xeon), summing to 51 s.", "r²SCAN+SOC single point with band energies (8 atoms, 3×3×3 k-mesh, with a search for the band edges over many further k-points): 28 s on 16 vCPUs (Intel Xeon).", "Together these used 13 vCPU-minutes."]}}